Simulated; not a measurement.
{"formula": "ThOSe", "space_group": "P4/nmm", "property": "the gap in a hybrid made for molecules, with unscreened exchange at long range", "method": {"name": "a long-range corrected hybrid, starting from the crystal as relaxed in r²SCAN", "program": "dft", "settings": {"hybrid": "CAM-B3LYP"}, "run_in": "CAM-B3LYP", "as_run": ["The DFT code calculated the crystal as relaxed in r²SCAN, with no atom moved, in CAM-B3LYP, which has 19% exact exchange at short range and 65% at long range, with parameters fitted to molecules."], "in_general": "CAM-B3LYP (Yanai et al., 2004) and LC-ωPBE (Vydrov and Scuseria, 2006) lack a crystal's screening. Spin–orbit coupling and zero-point motion are left out. Allowing for those, in our tests CAM-B3LYP's gaps were 1 to 3 eV too wide in semiconductors and main-group oxides, and LC-ωPBE's 4 to 5, reaching 5 and 7 with partly filled d shells. CAM-B3LYP was within about 1 eV in alkali halides and alkaline-earth fluorides. The DFT code gives the levels and the moments. Our own scripts find the band edges, taking levels between the k-mesh's points from a like hybrid of shorter range."}, "notes": ["The DFT code calculated the crystal as relaxed in r²SCAN, with no atom moved, in CAM-B3LYP, which has 19% exact exchange at short range and 65% at long range, with parameters fitted to molecules."], "structure": {"origin_choice": 2, "cell": {"a": 4.038, "c": 7.071}, "sites": [["Th", "2c", 0.25, 0.25, 0.1876], ["O", "2a", 0.75, 0.25, 0], ["Se", "2c", 0.25, 0.25, 0.6384]], "relaxed_in": "r²SCAN", "starting_structure": "a measured one from the Crystallography Open Database"}, "values": {"band_gap_by_CAM-B3LYP_in_eV": 4.41}, "notes_on_the_results": {"notes": ["Band gap (CAM-B3LYP): 4.41 eV, direct, at Γ. r²SCAN's own gap is 1.23 eV, and direct."]}, "run_times": {"this_calculation": ["CAM-B3LYP single point (6 atoms, 128 k-points): 31 s on 16 vCPUs (Intel Xeon)."]}}